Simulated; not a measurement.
{"formula": "BaZn3Al2", "space_group": "Cmcm", "property": "electric field gradients and quadrupole couplings", "method": {"name": "r²SCAN", "program": "dft", "known_error": "In our tests on 74 crystals, 83 quadrupole couplings of various elements lay typically 10% from the measured ones, and within 25% four times in five, though small ones can be far off."}, "notes": ["The gradients are for atoms at rest. Vzz is the tensor's principal value of largest size. A coupling is the size of eQVzz/h, for the isotope's tabulated quadrupole moment Q (Stone, IAEA, INDC(NDS)-0833, 2021). A site's number counts its element's sites in the structure's order."], "caution": "Some of these results are doubtful; see the notes after them.", "structure": {"cell": {"a": 10.789, "b": 8.34, "c": 5.466}, "sites": [["Ba", "4c", 0, 0.163, 0.25], ["Zn", "4c", 0, 0.584, 0.25], ["Zn", "8g", 0.1863, 0.7778, 0.25], ["Al", "8e", 0.2956, 0, 0]], "relaxed_in": "r²SCAN", "starting_structure": "a calculated one from the Alexandria database"}, "values": {"sites": {"Ba": {"Vzz_1e21_V_per_m2": -5.74, "asymmetry": 0.85, "isotope": "137Ba", "quadrupole_coupling_size_MHz": 32.8, "highest_NQR_line_MHz": 18.3}, "Zn1": {"Vzz_1e21_V_per_m2": 2.77, "asymmetry": 0.59, "isotope": "67Zn", "quadrupole_coupling_size_MHz": 8.18, "highest_NQR_line_MHz": 2.31}, "Zn2": {"Vzz_1e21_V_per_m2": -3.35, "asymmetry": 0.2, "isotope": "67Zn", "quadrupole_coupling_size_MHz": 9.89, "highest_NQR_line_MHz": 2.94}, "Al": {"Vzz_1e21_V_per_m2": -0.52, "asymmetry": 0.89, "Vzz_axis": "at 31° to its shortest bond (to Zn)", "isotope": "27Al", "quadrupole_coupling_size_MHz": 1.85, "highest_NQR_line_MHz": 0.497}}}, "ground_state": {"method": "r²SCAN", "program": "dft", "energy_above_hull_meV_per_atom": 23, "magnetic_order": "none"}, "notes_on_the_results": {"notes": ["At Al, a coarser mesh of k-points changes the gradient by 6%.", "By Löwdin's projections, Al's p orbital along the axis of Vzz holds 1.03 electrons, and the two across it 0.94 each on average. These counts move charge from anions to cations, so they compare only between sites with like neighbours, and to about 0.03 electron. In our tests an imbalance of under 0.2 electron followed the gradient poorly.", "At Ba, Zn1 and Zn2, a coarser mesh of k-points may change the gradient by up to a quarter, or by 0.04 × 10²¹ V/m² where it is small.", "Where the asymmetry is near 1, Vzz's sign and axis say little."]}, "run_times": {"this_property": ["r²SCAN single point with electric field gradients, 2 runs (12 atoms): 8 s (360 k-points) and 17 s (720 k-points) on 16 vCPUs (AMD EPYC).", "r²SCAN single point (12 atoms, 360 k-points): 15 s on 16 vCPUs (AMD EPYC).", "Together these used 11 vCPU-minutes."]}}